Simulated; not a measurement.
{"formula": "NaI", "space_group": "Fm-3m", "property": "sound speeds, the Debye temperature, and rough estimates of the thermal conductivity", "method": {"name": "Christoffel's equation for sound, starting from the crystal as relaxed in PBE+D3", "program": "dft", "run_in": "PBE+D3", "by_quantity": ["Debye temperature, longitudinal speed of sound, transverse speed of sound: PBE+D3, from the elastic constants"], "in_general": "The elastic constants, from strained cells in the ground state's own method, give the speeds and the Debye temperature. Cahill's model gives the conductivity of a glass, and Slack's formula a rough one for the crystal, with no scattering calculated and the anharmonicity guessed from Poisson's ratio. In our test on 51 measured crystals, with r²SCAN's elastic constants, Slack's was typically off by a factor of 2.6, either way. The ground state's own program gives the stresses. Our own scripts fit the elastic constants to them, and apply the published formulas."}, "values": {"longitudinal_sound_speed_of_a_polycrystal_in_km/s": 2.92, "shear_sound_speed_of_a_polycrystal_in_km/s": 1.65, "Debye_mean_of_the_sound_speeds_in_km/s": 1.81, "highest_sound_speed_in_any_direction_in_km/s": 3.29, "lowest_sound_speed_in_any_direction_in_km/s": 1.39, "acoustic_impedance_of_a_polycrystal_in_MRayl": 11.3, "Debye_temperature_from_the_elastic_constants_in_K": 169, "least_lattice_thermal_conductivity_at_300_K_by_Cahill's_model_in_W/(m_K)": 0.34, "lattice_thermal_conductivity_at_300_K_by_Slack's_formula_in_W/(m_K)": 3.1}, "structure": {"cell": {"a": 6.359}, "sites": [["Na", "4a", 0, 0, 0], ["I", "4b", 0.5, 0.5, 0.5]], "relaxed_in": "PBE+D3", "starting_structure": "a measured one from the Crystallography Open Database"}, "notes_on_the_results": {"notes": ["Sound, from the elastic constants by the DFT code's PBE+D3: in a polycrystal 2.92 km/s lengthwise and 1.65 in shear, from a bulk modulus of 19.0 GPa, a shear modulus of 10.6 GPa and a density of 3.87 g/cm³. Its acoustic impedance is 11.3 MRayl.", "The three waves' speeds in km/s are 3.29, 1.39 and 1.39 along a. Over all directions they range from 1.39 to 3.29.", "Debye temperature: 169 K, from a mean speed of 1.81 km/s, which is over the single crystal's directions and weights the slowest waves most.", "Cahill's model gives 0.34 W/(m K) at 300 K for the conductivity that its lattice would have as a glass, which is roughly the least that it could have.", "Slack's formula gives 3.1 W/(m K) at 300 K, for 2 atoms in the primitive cell and a Grüneisen parameter of 1.58, which is only guessed from Poisson's ratio, 0.27. No scattering of phonons was calculated."]}, "run_times": {"this_calculation": ["PBE+D3 relaxation in a fixed cell for the elastic constants, 2 runs (2 atoms, 7×7×7 k-mesh, 1 step): 2 s each on 4 vCPUs (Intel Xeon)."]}}